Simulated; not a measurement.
{"formula": "AgCrSnSe4", "space_group": "Imma", "property": "refractive index and optical absorption", "method": {"name": "r²SCAN by independent particles, moved to HSE06's gap, without excitons, local fields, phonons or spin–orbit coupling", "program": "dft", "known_error": "We have no test on magnets, and in our tests on 54 other crystals with direct gaps over 1.2 eV, it missed the refractive index measured below the gap by 3% on average."}, "notes": ["In a magnet one shift for all transitions is crude, and those within an ion's own shell, which colour many such crystals, are missing.", "Spin–orbit coupling, which is left out, narrows the band gap by an estimated 0.08 eV, and may move the onsets by as much.", "HSE06 can open a false gap in a magnetic chalcogenide, pnictide or intermetallic compound of V, Cr, Fe, Co or Ni that is really a metal, or make a real gap far too wide: in one of our tests three times the measured one.", "The onsets share the error of HSE06's gap. In our tests on 44 magnetic insulators of 3d metals, HSE06 missed the measured gap, mostly an edge of absorption, by 0.7 eV on average, and was usually too wide.", "The remaining notes are on the crystal's structure and ground state.", "r²SCAN can choose the wrong magnetic order, or give one to a crystal that really has none."], "caution": "The crystal's structure or ground state is in some doubt; see the notes after the results.", "values": {"refractive_index_at_long_wavelengths": 3.31, "electronic_permittivity": 11.0, "refractive_index_at_589_nm": 3.78, "refractive_index_at_589_nm_by_polarisation": {"along a": 3.8, "along b": 3.7, "along c": 3.83}, "birefringence_at_long_wavelengths": 0.161, "birefringence_at_589_nm": 0.127, "abbe_number": null, "onset_of_direct_absorption_at_1_per_μm_eV": 0.71, "onset_above_band_gap_eV": 0.07, "onset_of_direct_absorption_at_10_per_μm_eV": 1.86, "direct_absorption_at_589_nm_per_μm": 19, "efficiency_of_an_ideal_solar_cell_0.5_μm_thick_by_direct_absorption_percent": 19.8}, "structure": {"cell": {"a": 7.699, "b": 7.929, "c": 10.952}, "sites": [["Ag", "4e", 0, 0.25, 0.641], ["Cr", "4c", 0.25, 0.25, 0.25], ["Sn", "4a", 0, 0, 0], ["Se", "8h", 0, 0.0345, 0.2451], ["Se", "8i", 0.2421, 0.25, 0.0158]], "relaxed_in": "r²SCAN", "starting_structure": "a calculated one from the Materials Project"}, "ground_state": {"method": "r²SCAN", "program": "dft", "energy_above_hull_meV_per_atom": 0, "magnetic_order": "antiferromagnetic"}, "notes_on_the_results": {"notes": ["Every transition is moved up by 0.28 eV, which makes the least direct gap 0.64 eV, as in HSE06. That is also its band gap.", "The transition across r²SCAN's least direct gap is weak: its Kane energy 2|p|²/m is 0.72 eV, as a mean over polarisations (2.2 along a, 0.00 along b and 0.00 along c). The first transition at that point whose mean Kane energy is 1 eV or more lies 0.08 eV higher.", "Some polarisation reaches 1 per μm at 0.66 eV, and at 0.86 eV all of them do, a spread of 0.21 eV. By axis, it is first reached at 0.66 eV along a, 0.86 eV along b and 0.72 eV along c.", "Up to 8 eV, the mean ε₂, smoothed, has a peak of 12 at 3.7 eV.", "Light of 589 nm lies above the direct gap, so the index there is the real part of a complex one, which we haven't tested and which can change fast with the wavelength. The mean index doesn't rise from 656 nm to 486, where it is 3.72 and 3.42, so it has no Abbe number.", "Sunlight (AM1.5G) offers 61.1 mA/cm² above the band gap of 0.64 eV, of which a film 500 nm thick on a mirror, with no reflection at its front, absorbs 58.9. With only the radiative loss of a perfect absorber with that gap, a film's efficiency would be 19.8%.", "The remaining notes are on the crystal's structure and ground state.", "The ground state's band edges weren't searched for again with spin–orbit coupling, so its gap with that may be too wide.", "Without a U, the gap in r²SCAN of a compound with moments on an open d shell can be several times too narrow."]}, "run_times": {"this_property": ["HSE06 single point with band energies (28 atoms, 18 k-points, bands at 6 k-points, spin-polarised): 2.2 min on 32 vCPUs (AMD EPYC).", "PBEsol+U single point, 6 runs (28 atoms, 4 k-points, spin-polarised): 21 to 30 s each on 4 vCPUs (AMD EPYC), summing to 2.7 min.", "PBEsol+U search for the lowest filling of the orbitals (28 atoms, 4 k-points, spin-polarised, light settings): 39 s on 4 vCPUs (AMD EPYC).", "HSE06 single point with band energies (28 atoms, 18 k-points, bands at 6 k-points, spin-polarised): 15 min on 32 vCPUs (AMD EPYC).", "r²SCAN single point with independent-particle optics, 2 runs (28 atoms, 150 k-points, spin-polarised): 93 s (1 k-point for the optics, 55 empty bands) and 72 min (143 empty bands) on 16 vCPUs (AMD EPYC).", "Together these used 29 vCPU-hours."]}}